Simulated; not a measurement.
{"formula": "Ta3N5", "space_group": "Cmcm", "property": "point defect", "of": {"defect": "O on N's site", "site": ["N", "8f", 0, 0.047, 0.1188]}, "method": {"name": "HSE06 supercell at one k-point, with the atoms relaxed from where r²SCAN left them after a search in PBEsol, and corrected for its size, with r²SCAN's changes of energy in a larger supercell of 160 atoms", "program": "VASP 6.6.1, with our DFT code for the band gap and the permittivities, and pydefect 0.10.1 for the correction", "known_error": "Twenty donors' levels were 0.13 eV from measured ones on average, but the eight deeper than 0.1 eV were 0.3 off and the worst 1.2; those tests had no larger supercell and no relaxation in the hybrid."}, "notes": ["A DX centre isn't ruled out, since the search has missed that deep state of charge −1 in other such donors. Only the nearest neighbours are listed, so longer bonds may be left out. An element's sites are numbered in the order in which the structure lists them.", "A shallow level's depth isn't the hybrid's own, since the model takes its mass and permittivity from the study in r²SCAN.", "The remaining notes are on the crystal's structure and ground state.", "The gap in r²SCAN is typically 20 to 30% too narrow, by our tests."], "caution": "Some of these results are doubtful; see the notes after them.", "values": {"host_band_gap_eV": 2.24, "stable_charges": [1, 0], "transition_levels": [{"charges": "+1/0", "above_valence_band_eV": 2.24, "below_conduction_band_eV": 0.0, "kind": "shallow donor"}]}, "structure": {"cell": {"a": 3.873, "b": 10.26, "c": 10.296}, "sites": [["Ta", "4c", 0, 0.1968, 0.25], ["Ta", "8f", 0, 0.1334, 0.56], ["N", "4c", 0, 0.7631, 0.25], ["N", "8f", 0, 0.047, 0.1188], ["N", "8f", 0, 0.3079, 0.0741]], "relaxed_in": "r²SCAN", "starting_structure": "a measured one from the Crystallography Open Database"}, "ground_state": {"method": "r²SCAN", "program": "our DFT code", "energy_above_hull_meV_per_atom": 0, "magnetic_order": "none"}, "notes_on_the_results": {"notes": ["Charges from +1 to −1 were calculated, in a supercell of 80 atoms whose images lie 10.3 Å apart. There, at one mean-value k-point, away from Γ, VASP relaxed 28 defect structures with PBEsol, and then, with r²SCAN, the best at each charge that the defect held. A relaxation stops, often at its first step in the second functional, once it is predicted to gain under 4 meV more in the first or 8 meV in the second, and that gain is counted. One that runs out of steps may have up to 50 meV left. The size correction (after Kumagai and Oba) uses a static permittivity of 33 to 56 by axis. Each of three sites of N had its own search through the charges. The numbers here are for the site N2, on which the defect costs least in r²SCAN, to within 0.05 eV, at a charge of +1.", "VASP then relaxed the perfect cell and two of the defect's structures in HSE06, on the same lattice. The perfect cell's atoms moved by up to 0.01 Å, which gained 0.02 eV, and the defect's structures were given the same moves beforehand. The valence-band top is the perfect cell's highest level, moved by r²SCAN's step from its k-point to the true top, and the gap of 2.2 eV is HSE06's by our DFT code. These values leave out spin–orbit coupling, which hardly changes the ground state's gap.", "With r²SCAN, VASP also relaxed the states that are stable or nearly so in a larger supercell, of 160 atoms whose images lie 12.9 Å apart, and corrected them likewise. That changed their energies by −0.01 eV at +1. HSE06 wasn't run in that cell, and its energies at those charges are given the same changes.", "As the Fermi level rises through the gap, the defect's charge goes from +1 to 0. (+1/0) is shallow: no deeper state of its electron was found, and a hydrogen-like model with a calculated band mass of 0.46 free-electron masses binds it by under 0.01 eV. No negative state was found to be stable in the gap.", "Counting from the valence-band top, the study from r²SCAN's energies, in the same gap, has (+1/0) shallow, under 0.01 eV from the conduction-band bottom by a hydrogen-like model.", "At a charge of +1, it has 3 Ta at 2.00 to 2.12 Å, where N had 3 Ta at 1.95 to 2.05 Å.", "In HSE06 some of the charge is in a band at a charge of 0, so that state is left out.", "The defect's own relaxation in HSE06 gained 0.00 eV at +1.", "The levels on the other sites are only for information, and are from r²SCAN's energies in the first supercell, counted from HSE06's valence-band top. On N3 it costs 0.09 eV more in mid-gap, and has (+1/0) shallow, under 0.01 eV from the conduction-band bottom by a hydrogen-like model. On N1 it costs 0.25 eV more in mid-gap, and has (+1/0) shallow, under 0.01 eV from the conduction-band bottom by a hydrogen-like model.", "These further numbers aren't settled. A state at a charge of 0 isn't counted, since some of the charge is in a band. If it is counted, then by HSE06's own states, at +1 and 0, (+1/0) lies 0.33 eV inside the conduction band. The energy of so spread an electron depends on the cell. At its one k-point, the perfect crystal's lowest empty level lies 0.55 eV above the conduction-band bottom, and the electron gains up to 0.13 eV by exchange with itself."]}, "run_times": {"this_property": ["Our DFT code, r²SCAN single point (16 atoms, 48 k-points): 7 s on 4 vCPUs (AMD EPYC).", "Our DFT code, HSE06 single point with band energies (16 atoms, 81 k-points, bands at 10 k-points): 2.4 min on 16 vCPUs (AMD EPYC).", "Our DFT code, r²SCAN single point with band energies (16 atoms, 96 k-points, bands at 4 k-points): 10 s on 4 vCPUs (AMD EPYC).", "Our DFT code, r²SCAN DFPT Γ-point phonons, permittivity and Born charges with their ground state (16 atoms, 80 k-points, further k-points of its own for the field's response): 58 s on 16 vCPUs (Intel Xeon).", "pydefect, finite-size charge corrections, 31 runs: 2 to 3 s each on 4 vCPUs (AMD EPYC), summing to 70 s.", "Its runs, timed or not, include those on the perfect crystal, and the semilocal search for the defect's structures."]}}